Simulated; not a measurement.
{"series": "Ti on C's site in different crystals", "what_changes": "the host, in order of its band gap", "about": "These values are gathered from the members' own records, and the series may have further members that aren't given here. A pair of members is compared in the methods that have both. The methods disagree on it if two put it in opposite orders, each by more than any stated margin, and it's otherwise too close to tell if one is within that margin. Signs are counted likewise. A percentage is null where the mean size is within the margin. Agreement between methods doesn't show that they're right.", "quantities": [{"quantity": "the donor level, at which it stops being positive, in eV below the conduction-band bottom", "methods_and_checks": ["Each member is one guest atom in a supercell at one k-point, corrected for the cell's size, and usually by a larger cell in r²SCAN, which in narrow gaps has four. With VASP its structures were searched for in PBEsol and relaxed in r²SCAN, with rVV10 where that is named. The hybrids HSE06 and DD-RSH-CAM, in our DFT code, start mainly from those and from each other's, and r²SCAN's levels are set against HSE06's band edges, so the three aren't independent. Spin–orbit coupling is left out. Where an element has several sites, members may be on different ones. A value that isn't settled is left out, and the members' own records have further doubts. On 104 measured levels r²SCAN was 14% of the gap off on average, which passed our mark. It missed on 3d metals on a site and in Ge. On 105 measured levels HSE06 was 13% of the gap off on average, which passed our mark. It missed on 3d metals on a site, on interstitials and in Ge. On 98 measured levels DD-RSH-CAM was 16% of the gap off on average, which passed our mark. It missed on 3d metals on a site, on interstitials, in Ge, on single acceptors, on interstitial hydrogen and on 3d metals. The tests of the method as it's run here weren't blind: the calculation, and our rules for which values count, were refined after results on those cases had been seen, though nothing was fitted to them. In earlier blind tests against measurement, all three passed our mark on hydrogen and missed it on single donors, and r²SCAN passed it on 3d metals and missed it on single acceptors. A level in the gap is never negative, so the tally of signs says nothing here."], "members": [{"member": "SiC (F-43m)", "r²SCAN": 0.16, "HSE06": 0.17, "DD-RSH-CAM": 0.21}, {"member": "SiC (P6_3mc)", "r²SCAN": 0.52, "HSE06": 0.58, "DD-RSH-CAM": 0.63}, {"member": "C (Fd-3m)", "r²SCAN": 5.0, "HSE06": 5.29, "DD-RSH-CAM": 5.35}, {"member": "Si2CN4 (Aea2)", "r²SCAN": 4.12, "HSE06": 4.28, "DD-RSH-CAM": 4.94}], "agreement": {"margin": 0.05, "all methods": {"on_each_member's_sign": {"agree": 4, "disagree": 0}, "on_each_pair's_order": {"agree": 6, "disagree": 0}}, "HSE06 against r²SCAN": {"on_each_member's_sign": {"agree": 4, "disagree": 0}, "on_each_pair's_order": {"agree": 6, "disagree": 0}, "mean_difference": 0.13, "mean_absolute_difference_as_percent_of_the_mean_size": 5.3, "mean_absolute_difference_in_changes_between_members_as_percent_of_their_mean_size": 5.2}, "DD-RSH-CAM against r²SCAN": {"on_each_member's_sign": {"agree": 4, "disagree": 0}, "on_each_pair's_order": {"agree": 6, "disagree": 0}, "mean_difference": 0.332, "mean_absolute_difference_as_percent_of_the_mean_size": 13.6, "mean_absolute_difference_in_changes_between_members_as_percent_of_their_mean_size": 14.1}}}, {"quantity": "the acceptor level, at which it turns negative, in eV above the valence-band top", "methods_and_checks": ["Each member is one guest atom in a supercell at one k-point, corrected for the cell's size, and usually by a larger cell in r²SCAN, which in narrow gaps has four. With VASP its structures were searched for in PBEsol and relaxed in r²SCAN, with rVV10 where that is named. The hybrids HSE06 and DD-RSH-CAM, in our DFT code, start mainly from those and from each other's, and r²SCAN's levels are set against HSE06's band edges, so the three aren't independent. Spin–orbit coupling is left out. Where an element has several sites, members may be on different ones. A value that isn't settled is left out, and the members' own records have further doubts. On 104 measured levels r²SCAN was 14% of the gap off on average, which passed our mark. It missed on 3d metals on a site and in Ge. On 105 measured levels HSE06 was 13% of the gap off on average, which passed our mark. It missed on 3d metals on a site, on interstitials and in Ge. On 98 measured levels DD-RSH-CAM was 16% of the gap off on average, which passed our mark. It missed on 3d metals on a site, on interstitials, in Ge, on single acceptors, on interstitial hydrogen and on 3d metals. The tests of the method as it's run here weren't blind: the calculation, and our rules for which values count, were refined after results on those cases had been seen, though nothing was fitted to them. In earlier blind tests against measurement, all three passed our mark on hydrogen and missed it on single donors, and r²SCAN passed it on 3d metals and missed it on single acceptors. A level in the gap is never negative, so the tally of signs says nothing here."], "members": [{"member": "SiC (F-43m)", "note": "None was found in each method."}, {"member": "SiC (P6_3mc)", "r²SCAN": 3.05, "HSE06": 2.98, "DD-RSH-CAM": 3.13}, {"member": "C (Fd-3m)", "r²SCAN": 4.24, "HSE06": 4.12, "DD-RSH-CAM": 4.27}, {"member": "Si2CN4 (Aea2)", "note": "It is (0/−2) in HSE06 and DD-RSH-CAM.", "r²SCAN": 4.26, "HSE06": 4.3, "DD-RSH-CAM": 5.19}], "agreement": {"margin": 0.05, "all methods": {"on_each_member's_sign": {"agree": 3, "disagree": 0}, "on_each_pair's_order": {"agree": 2, "disagree": 0, "too_close_to_tell": 1}}, "HSE06 against r²SCAN": {"on_each_member's_sign": {"agree": 3, "disagree": 0}, "on_each_pair's_order": {"agree": 2, "disagree": 0, "too_close_to_tell": 1}, "mean_difference": -0.05, "mean_absolute_difference_as_percent_of_the_mean_size": 2.0, "mean_absolute_difference_in_changes_between_members_as_percent_of_their_mean_size": 13.2}, "DD-RSH-CAM against r²SCAN": {"on_each_member's_sign": {"agree": 3, "disagree": 0}, "on_each_pair's_order": {"agree": 2, "disagree": 0, "too_close_to_tell": 1}, "mean_difference": 0.347, "mean_absolute_difference_as_percent_of_the_mean_size": 9.0, "mean_absolute_difference_in_changes_between_members_as_percent_of_their_mean_size": 74.4}}}, {"quantity": "formation energy from the elements at 0 K, with the Fermi level in mid-gap, in eV", "methods_and_checks": ["The guest comes from its element at 0 K, and any atom that it replaces returns to its own, so no compound limits their chemical potentials. The Fermi level is in the middle of HSE06's gap, and each method has its own lowest charge there. The elements have r²SCAN's structures and magnetic orders in each method, but for weak moments and moves worth under 0.05 eV, and any change that r²SCAN found in a larger supercell is added in each. Unless it's noted otherwise, the r²SCAN and rev-vdW-DF2 values are VASP's, shifted by our DFT code's difference from it on single points in r²SCAN. The HSE06 value comes from the same code and supercells as its levels, with no dispersion forces. The rev-vdW-DF2 value comes from single points in VASP on r²SCAN's structures and spins, at each charge within 0.5 eV of the lowest in r²SCAN. HSE06's and rev-vdW-DF2's formation energies haven't been checked against measurements."], "members": [{"member": "SiC (F-43m)", "note": "HSE06's value rests on elemental Ti, and a hybrid is poorly suited to a metal with partly filled d bands.", "r²SCAN": 5.85, "HSE06": 5.73, "rev-vdW-DF2": 5.62}, {"member": "SiC (P6_3mc)", "note": "The charge in mid-gap is +2 in r²SCAN, +1 in HSE06, +1 in rev-vdW-DF2. HSE06's value rests on elemental Ti, and a hybrid is poorly suited to a metal with partly filled d bands.", "r²SCAN": 6.68, "HSE06": 6.5, "rev-vdW-DF2": 6.42}, {"member": "C (Fd-3m)", "note": "HSE06's value rests on elemental Ti, and a hybrid is poorly suited to a metal with partly filled d bands. The shift of VASP's values is 0.21 eV downwards.", "r²SCAN": 8.91, "HSE06": 8.87, "rev-vdW-DF2": 8.97}, {"member": "Si2CN4 (Aea2)", "note": "HSE06's value rests on elemental Ti, and a hybrid is poorly suited to a metal with partly filled d bands.", "r²SCAN": -0.17, "HSE06": -0.04, "rev-vdW-DF2": -0.25}], "agreement": {"margin": 0.1, "all methods": {"on_each_member's_sign": {"agree": 3, "disagree": 0, "too_close_to_tell": 1}, "on_each_pair's_order": {"agree": 6, "disagree": 0}}, "HSE06 against r²SCAN": {"on_each_member's_sign": {"agree": 3, "disagree": 0, "too_close_to_tell": 1}, "on_each_pair's_order": {"agree": 6, "disagree": 0}, "mean_difference": -0.0525, "mean_absolute_difference_as_percent_of_the_mean_size": 2.2, "mean_absolute_difference_in_changes_between_members_as_percent_of_their_mean_size": 3.6}, "rev-vdW-DF2 against r²SCAN": {"on_each_member's_sign": {"agree": 4, "disagree": 0}, "on_each_pair's_order": {"agree": 6, "disagree": 0}, "mean_difference": -0.127, "mean_absolute_difference_as_percent_of_the_mean_size": 2.9, "mean_absolute_difference_in_changes_between_members_as_percent_of_their_mean_size": 4.0}}}]}